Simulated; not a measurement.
{"material": "amorphous SiO₂/largely crystalline HfO₂ with an oxide layer of 75% Lu and 25% Rb", "family": "dipole layers between amorphous silica and largely crystalline hafnia", "design": {"dopant": "Rb", "codopant": "Lu", "share": 75}, "added_cations_1e14_per_cm2": {"Lu": 5.44, "Rb": 1.81}, "method": "Learned potentials made this structure. NEP89 quenched the two films, and PET-MAD relaxed them, and then, with every mass set to 25 u, melted the middle of the stack at 5000 K, held it at 3200 K for 4.5 ps, cooled it to 1400 K in 9 ps and then to 100 K, and relaxed it. r²SCAN at 500 eV (PAW, Γ point, dipole correction) then relaxed it for up to 12 steps, towards 0.12 eV/Å. Atoms tagged 0 stayed where the potentials put them, and those tagged 2 moved as one body. The undoped stacks' and crystalline oxides' values were calculated beforehand in the DFT code, with the same PAW files. A threshold shift is the vacuum step of a blank, which is the same stack with a layer of HfO₂, less this stack's.", "check_against_measurements": "This method missed its check: for six elements, differences between mean shifts were 0.32 V off, where 0.25 was allowed and predicting no change gives 0.44. That supports a large change's direction, and not its size. The other quantities are unchecked. No measured shift was compared for Lu. No measured shift was compared for Rb.", "limits": "There is no silicon channel, gate metal or fixed charge, and the layer was put at the interface by hand. The potentials have no explicit long-range electrostatics. PET-MAD's energies favour large dipoles more than r²SCAN's do, so it probably exaggerates differences between layers. The slab's free faces can set its gap. The melt's height is fixed by an assumed volume for each oxide, which the added thickness mostly repeats.", "note": "This is one small glass. Its step scatters from glass to glass by 0.6 to 1.2 V, depending on the layer, so only the mean of many is a prediction. A state's shares are as the DFT code divides it among the atoms, and another division would give other shares.", "zero_of_the_shifts": "The blank only adds HfO₂ to HfO₂, which should shift nothing, yet its vacuum step lies 0.26 ± 0.05 V from that of the stack with no layer, for an unknown cause. So the zero of these shifts is unsure by about that much, and those from the blank were mostly more negative than the measured ones.", "threshold_shift_of_all_cells_V": {"mean": -0.663, "standard_error": 0.092, "cells": 127, "mean_from_the_stack_with_no_layer": -0.401}, "r2SCAN": {"vacuum_step_hafnia_less_silica_eV": 0.694, "slab_gap_eV": 3.501, "highest_filled_state_shares": {"O": 0.96, "Si": 0.0, "Hf": 0.04, "Lu": 0.0, "Rb": 0.0}, "lowest_empty_state_shares": {"O": 0.65, "Si": 0.32, "Hf": 0.0, "Lu": 0.0, "Rb": 0.03}, "threshold_shift_V": -2.243, "largest_force_left_eV_per_angstrom": 0.389, "dopants": {"Lu": {"effective_coordination_number": 5.05, "oxygen_bond_angstrom": 2.207, "share_of_its_oxygens_on_Si": 0.37, "share_of_its_oxygens_on_Hf": 0.7}, "Rb": {"effective_coordination_number": 6.12, "oxygen_bond_angstrom": 3.016, "share_of_its_oxygens_on_Si": 0.85, "share_of_its_oxygens_on_Hf": 0.23}}, "Si_O_Si_bridges": 41, "oxygens_on_one_Si": 14, "O_O_bonds": 0}, "structure_from_the_learned_potentials": {"cell_angstrom": [10.5, 10.5, 29.0], "elements": "O O Si O O O O O O O Si O O O Si Si O O Si Si O O Si Si O O Si O Si Si O Si Si Si Si Si O Si Si O Si O Si O O O O O Si O O O O O O Si O O O O O O O Si O O Si O O O O O Hf O O Hf O O O O O Hf Hf Hf O Hf O O O O Hf O O O Hf O O Hf Hf O O O O O O O Hf O O O Hf Hf Hf O O O O O O O O Hf O O O Hf Hf Hf O Hf O Hf O O Hf O O O O Hf Hf Hf O O O O Lu Rb Lu Lu O O Lu O Lu O Rb O O O Lu O", "tags": "010111010010110100001001011111000111000000000101000011110111110111111000211212212211112222212211112211211212211121122121221121121222211211221221111111111111111111", "positions_angstrom": [[8.918, 8.432, 8.382], [4.133, 8.744, 16.831], [9.775, 1.052, 7.148], [8.058, 10.343, 10.05], [9.978, 10.468, 12.976], [5.701, 0.437, 11.029], [4.837, 8.443, 7.98], [9.93, 8.673, 10.823], [6.283, 1.078, 8.596], [0.777, 1.049, 6.561], [5.595, 9.493, 16.531], [5.702, 6.305, 5.552], [0.887, 0.299, 10.918], [4.615, 6.446, 9.904], [7.134, 6.383, 6.424], [0.267, 9.632, 11.891], [3.78, 4.45, 5.297], [2.109, 9.531, 5.436], [1.842, 8.138, 6.277], [5.511, 2.351, 7.95], [5.208, 8.523, 11.923], [2.535, 3.349, 7.25], [4.111, 5.93, 5.947], [8.646, 3.411, 10.446], [6.579, 3.515, 7.727], [1.434, 8.689, 12.493], [0.388, 1.476, 9.975], [3.667, 6.049, 17.966], [6.805, 8.067, 12.137], [8.579, 8.835, 9.941], [4.159, 5.885, 7.571], [8.142, 3.76, 7.449], [2.794, 3.078, 8.819], [8.785, 3.67, 15.119], [3.43, 5.539, 10.687], [1.82, 7.112, 12.767], [8.94, 2.442, 6.849], [2.239, 0.499, 6.134], [9.228, 8.556, 6.791], [8.087, 7.658, 6.022], [5.133, 6.892, 8.414], [8.111, 5.044, 6.424], [3.501, 2.99, 5.986], [4.367, 2.756, 9.019], [4.866, 2.257, 6.476], [10.091, 2.693, 10.728], [2.849, 6.98, 5.628], [8.422, 4.664, 11.424], [3.508, 9.333, 8.309], [3.264, 0.193, 7.415], [6.653, 6.576, 7.966], [2.259, 8.384, 7.846], [7.439, 7.898, 10.609], [3.959, 4.778, 11.963], [2.279, 6.592, 11.247], [4.486, 9.902, 11.278], [0.204, 7.961, 6.334], [2.619, 4.516, 9.639], [7.468, 2.332, 10.583], [8.759, 7.184, 16.137], [5.598, 0.018, 17.796], [5.694, 10.132, 15.082], [8.663, 4.085, 8.96], [6.879, 0.916, 10.088], [3.643, 9.654, 9.884], [0.615, 6.34, 13.434], [7.615, 4.996, 12.798], [1.772, 2.026, 9.387], [5.149, 4.962, 15.991], [9.102, 10.183, 6.539], [2.8, 1.732, 5.203], [9.939, 0.973, 8.768], [10.195, 8.006, 23.37], [5.035, 5.491, 20.157], [8.185, 0.372, 17.757], [6.694, 2.758, 23.372], [1.41, 6.036, 20.194], [1.447, 4.051, 23.744], [3.194, 1.283, 21.983], [8.704, 4.955, 14.009], [10.193, 9.257, 21.786], [3.194, 2.756, 23.37], [10.068, 1.022, 19.024], [8.764, 8.98, 17.357], [7.981, 4.457, 16.342], [8.598, 4.521, 18.447], [8.445, 1.612, 23.797], [3.194, 6.534, 21.985], [6.696, 6.533, 21.984], [8.443, 9.301, 23.744], [8.445, 5.42, 22.272], [1.595, 7.821, 16.251], [10.195, 6.535, 21.981], [1.443, 1.61, 23.795], [3.267, 6.614, 19.792], [4.912, 2.47, 19.144], [8.401, 2.204, 14.634], [6.675, 1.245, 19.092], [3.195, 8.007, 23.372], [4.944, 1.61, 23.796], [0.601, 1.462, 17.182], [8.477, 8.015, 19.223], [10.194, 1.284, 21.984], [5.057, 7.966, 19.637], [2.057, 5.092, 16.015], [4.945, 6.86, 23.796], [1.287, 10.07, 16.595], [6.694, 9.256, 21.788], [10.194, 4.008, 21.79], [0.009, 9.478, 18.413], [6.817, 7.014, 19.848], [3.968, 9.488, 18.867], [6.696, 8.006, 23.371], [10.342, 5.32, 17.69], [9.858, 9.773, 15.806], [4.94, 4.051, 23.745], [8.441, 4.053, 23.746], [3.115, 7.128, 13.812], [6.695, 1.284, 21.985], [4.789, 0.288, 20.165], [8.447, 6.86, 23.797], [4.944, 0.17, 22.271], [6.767, 8.422, 16.912], [2.339, 8.339, 19.305], [3.194, 4.007, 21.786], [0.934, 3.641, 17.3], [3.067, 1.835, 19.591], [1.443, 0.171, 22.269], [8.316, 5.55, 20.154], [4.944, 5.421, 22.272], [4.944, 9.301, 23.745], [8.443, 0.172, 22.271], [6.694, 4.006, 21.788], [6.418, 4.071, 13.24], [3.279, 6.685, 16.14], [1.442, 9.301, 23.742], [7.184, 3.084, 18.523], [6.765, 5.922, 18.108], [3.195, 9.255, 21.787], [10.195, 2.757, 23.372], [6.846, 6.39, 16.138], [1.444, 5.421, 22.272], [1.443, 6.86, 23.797], [8.383, 0.72, 20.171], [6.839, 6.491, 12.711], [9.948, 3.041, 18.753], [4.894, 5.395, 13.733], [1.554, 2.124, 13.485], [3.888, 9.327, 14.147], [0.153, 7.83, 19.944], [7.548, 9.071, 13.095], [2.522, 3.404, 18.515], [5.11, 4.327, 18.172], [2.39, 10.441, 15.088], [0.128, 6.187, 15.509], [10.373, 3.769, 15.491], [0.228, 6.198, 9.425], [5.296, 7.204, 15.045], [2.829, 0.457, 18.114], [1.275, 0.862, 20.155], [8.45, 0.096, 14.331], [3.597, 10.479, 12.445]]}, "structure_after_r2SCAN": {"cell_angstrom": [10.5, 10.5, 29.0], "elements": "O O Si O O O O O O O Si O O O Si Si O O Si Si O O Si Si O O Si O Si Si O Si Si Si Si Si O Si Si O Si O Si O O O O O Si O O O O O O Si O O O O O O O Si O O Si O O O O O Hf O O Hf O O O O O Hf Hf Hf O Hf O O O O Hf O O O Hf O O Hf Hf O O O O O O O Hf O O O Hf Hf Hf O O O O O O O O Hf O O O Hf Hf Hf O Hf O Hf O O Hf O O O O Hf Hf Hf O O O O Lu Rb Lu Lu O O Lu O Lu O Rb O O O Lu O", "tags": "010111010010110100001001011111000111000000000101000011110111110111111000211212212211112222212211112211211212211121122121221121121222211211221221111111111111111111", "positions_angstrom": [[8.918, 8.432, 8.382], [3.8, 8.28, 16.58], [9.775, 1.052, 7.148], [8.094, 10.416, 10.051], [9.904, 10.411, 12.995], [5.666, 0.396, 11.029], [4.837, 8.443, 7.98], [9.79, 8.603, 10.866], [6.283, 1.078, 8.596], [0.777, 1.049, 6.561], [5.225, 9.129, 16.402], [5.702, 6.305, 5.552], [0.824, 0.192, 10.908], [4.555, 6.438, 9.883], [7.134, 6.383, 6.424], [0.167, 9.558, 11.908], [3.78, 4.45, 5.297], [2.109, 9.531, 5.436], [1.842, 8.138, 6.277], [5.511, 2.351, 7.95], [5.061, 8.455, 11.84], [2.535, 3.349, 7.25], [4.111, 5.93, 5.947], [8.659, 3.351, 10.438], [6.579, 3.515, 7.727], [1.32, 8.574, 12.537], [0.412, 1.417, 9.975], [3.081, 5.614, 17.954], [6.669, 8.018, 11.957], [8.497, 8.872, 9.91], [4.159, 5.885, 7.571], [8.142, 3.76, 7.449], [2.794, 3.078, 8.819], [8.364, 3.436, 14.981], [3.351, 5.529, 10.618], [1.661, 6.956, 12.745], [8.94, 2.442, 6.849], [2.239, 0.499, 6.134], [9.228, 8.556, 6.791], [8.087, 7.658, 6.022], [5.133, 6.892, 8.414], [8.111, 5.044, 6.424], [3.501, 2.99, 5.986], [4.367, 2.756, 9.019], [4.866, 2.257, 6.476], [10.101, 2.627, 10.712], [2.849, 6.98, 5.628], [8.506, 4.558, 11.458], [3.508, 9.333, 8.309], [3.264, 0.193, 7.415], [6.653, 6.576, 7.966], [2.259, 8.384, 7.846], [7.203, 8.044, 10.367], [3.822, 4.678, 11.849], [2.201, 6.564, 11.218], [4.418, 9.887, 11.282], [0.204, 7.961, 6.334], [2.543, 4.537, 9.552], [7.426, 2.339, 10.571], [8.466, 6.937, 16.119], [5.121, -0.332, 17.647], [5.337, 9.79, 14.967], [8.663, 4.085, 8.96], [6.846, 0.911, 10.104], [3.595, 9.679, 9.869], [0.433, 6.152, 13.318], [7.512, 5.0, 12.679], [1.812, 1.979, 9.41], [4.53, 4.977, 15.866], [9.102, 10.183, 6.539], [2.8, 1.732, 5.203], [9.939, 0.973, 8.768], [9.723, 7.59, 23.269], [4.564, 5.126, 20.056], [7.697, 0.07, 17.633], [6.223, 2.342, 23.272], [0.946, 5.693, 20.105], [0.976, 3.635, 23.643], [2.723, 0.867, 21.882], [8.466, 4.871, 14.022], [9.721, 8.841, 21.686], [2.723, 2.34, 23.269], [9.625, 0.703, 19.012], [8.35, 8.709, 17.296], [7.497, 4.145, 16.196], [8.102, 4.168, 18.362], [7.973, 1.196, 23.696], [2.723, 6.118, 21.884], [6.224, 6.117, 21.883], [7.971, 8.885, 23.644], [7.973, 5.004, 22.171], [1.11, 7.509, 16.172], [9.724, 6.119, 21.88], [0.972, 1.194, 23.694], [2.794, 6.311, 19.747], [4.456, 2.123, 19.011], [7.918, 2.042, 14.379], [6.214, 0.896, 18.964], [2.723, 7.591, 23.271], [4.472, 1.194, 23.695], [0.127, 1.129, 17.149], [8.032, 7.658, 19.131], [9.722, 0.868, 21.883], [4.612, 7.596, 19.502], [1.546, 4.727, 15.954], [4.474, 6.444, 23.696], [0.854, 9.755, 16.545], [6.222, 8.84, 21.687], [9.722, 3.592, 21.689], [-0.441, 9.172, 18.362], [6.367, 6.648, 19.757], [3.556, 9.112, 18.703], [6.224, 7.59, 23.27], [9.82, 4.965, 17.573], [9.452, 9.504, 15.738], [4.469, 3.635, 23.644], [7.969, 3.637, 23.646], [2.928, 6.926, 13.844], [6.223, 0.868, 21.884], [4.301, -0.099, 20.036], [7.975, 6.444, 23.696], [4.473, -0.246, 22.171], [6.374, 8.082, 16.875], [1.898, 7.998, 19.143], [2.723, 3.591, 21.686], [0.427, 3.272, 17.257], [2.628, 1.452, 19.501], [0.972, -0.245, 22.168], [7.861, 5.179, 20.067], [4.473, 5.005, 22.171], [4.472, 8.885, 23.644], [7.971, -0.244, 22.17], [6.222, 3.59, 21.688], [6.28, 4.092, 13.061], [2.72, 6.279, 16.155], [0.971, 8.885, 23.642], [6.726, 2.723, 18.385], [6.323, 5.555, 18.028], [2.723, 8.839, 21.686], [9.723, 2.341, 23.272], [6.626, 6.145, 16.021], [0.972, 5.005, 22.171], [0.972, 6.444, 23.696], [7.903, 0.336, 20.065], [6.974, 6.46, 12.264], [9.475, 2.707, 18.716], [4.661, 5.234, 13.696], [1.424, 2.062, 13.526], [3.46, 9.18, 14.071], [-0.333, 7.452, 19.843], [7.44, 9.051, 12.861], [2.046, 2.998, 18.421], [4.637, 4.031, 18.118], [1.981, 10.225, 15.062], [-0.3, 5.858, 15.378], [9.93, 3.396, 15.409], [0.058, 6.145, 9.571], [5.744, 6.842, 14.472], [2.372, 0.066, 18.0], [0.84, 0.514, 20.069], [8.218, -0.066, 14.223], [3.482, 10.458, 12.417]]}, "run_times": ["melt and quench of 2 cells with the learned potential PET-MAD, 64 runs (162 atoms): 2,003 to 5,338 s each on 4 vCPUs (AMD EPYC, Intel Xeon).", "r²SCAN relaxation, 128 runs (162 atoms): 145 to 901 s each on 16 vCPUs (AMD EPYC, Intel Xeon).", "HSE06 single point, 4 runs (162 atoms): 586 to 920 s each on 16 vCPUs (AMD EPYC, Intel Xeon)."]}